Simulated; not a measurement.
{"formula": "PdPt2P", "space_group": "Cmcm", "property": "Bader charges", "method": {"name": "r²SCAN, with Bader's analysis of the density", "program": "our DFT code", "known_error": "In our tests on over 100 crystals, our DFT code's and VASP's mean charges of an element differed by 0.01 e in the median, and by about 0.3 e at most, in perchlorates, where our DFT code's match a calculation with all the electrons."}, "notes": ["A Bader charge is not an oxidation state: in a salt it's usually smaller, and in an alloy it also counts how the atoms share the space.", "Our own script averages the atoms' charges, and gives any maximum of the density on a bond between two like atoms of a non-metal or metalloid to those atoms.", "Electrons between the atoms, as in an electride, count as an atom's unless the density has a maximum there.", "The values leave out spin–orbit coupling."], "structure": {"cell": {"a": 3.728, "b": 10.004, "c": 6.464}, "sites": [["Pd", "4c", 0, 0.024, 0.25], ["Pt", "8f", 0, 0.3583, 0.0174], ["P", "4c", 0, 0.796, 0.25]], "relaxed_in": "r²SCAN", "starting_structure": "a calculated one from the Alexandria database"}, "values": {"mean_charges_e": {"Pd": 0.05, "Pt": -0.21, "P": 0.36}, "mean_basin_volumes_Å3": {"Pd": 15.4, "Pt": 16.9, "P": 11.1}}, "ground_state": {"method": "r²SCAN", "program": "our DFT code", "energy_above_hull_meV_per_atom": 34, "magnetic_order": "none"}, "run_times": {"this_property": ["Our DFT code, r²SCAN single point with Bader charges (8 atoms, 750 k-points): 38 s on 4 vCPUs (AMD EPYC)."]}}